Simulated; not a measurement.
{"formula": "Sc3Zr3FeTe2", "space_group": "P-62m", "property": "relaxed structure and formation energy", "method": {"name": "r²SCAN", "program": "dft", "known_error": "On magnetic metals in our tests, it missed measured formation enthalpies by 0.08 eV per atom and volumes by 2% on average. Its competing phases and elements may have used one too. Put on one zero, their energies agreed within 0.13 meV per atom in nine of ten, but about one magnetic run in fifty ended in another state."}, "notes": ["A learned potential took the relaxation's first steps, and DFT finished it. No distortion of lower symmetry was looked for, except any that an order of spins or orbitals brings, so the crystal may be unstable against one.", "The values with spin–orbit coupling rest on a further run, with no atom moved and the spins started along c. All the others leave it out.", "The hull is built from a list of measured and predicted phases of these elements, in the same method. Most of those were relaxed by a learned potential and then loosely by DFT, which in a few left the potential's cell as it was.", "In our tests the cohesive energies of 22 transition metals missed by 0.4 eV per atom on average, and a compound carries its elements' errors in proportion.", "The states at the Fermi level are averaged over about 0.1 eV.", "Our list of phases has no other structure of this formula, so none was compared.", "A non-collinear magnetic order, of which none was calculated, may be lower.", "r²SCAN can give a metal moments that are too large, or that the real one lacks, and can choose the wrong order."], "caution": "Some of these results are doubtful; see the notes after them.", "structure": {"cell": {"a": 7.791, "c": 3.731}, "sites": [["Sc", "3f", 0.396, 0, 0], ["Zr", "3g", 0.7629, 0, 0.5], ["Fe", "1a", 0, 0, 0], ["Te", "2d", "1/3", "2/3", 0.5]], "relaxed_in": "r²SCAN", "before_relaxation": {"source": "a calculated one from the Open Quantum Materials Database", "space_group": "P-62m", "cell": {"a": 7.833, "c": 3.637}, "sites": [["Sc", "3f", 0.3955, 0, 0], ["Zr", "3g", 0.7618, 0, 0.5], ["Fe", "1a", 0, 0, 0], ["Te", "2d", "1/3", "2/3", 0.5]]}}, "values": {"formation_energy_eV_per_atom": -0.608, "energy_above_hull_meV_per_atom": 35, "cohesive_energy_eV_per_atom": 4.87, "band_gap_eV": 0.0, "states_at_fermi_level_per_eV_per_atom": 1.03, "unenhanced_sommerfeld_coefficient_mJ_per_K2_per_mol_of_atoms": 2.43, "density_g_per_cm3": 6.09, "volume_Å3_per_atom": 21.79, "magnetic_order": "antiferromagnetic", "kind_of_order_is_decided_in_this_method": true, "net_moment_μB_per_formula_unit": 0.0, "formation_energy_with_spin_orbit_eV_per_atom": -0.603, "band_gap_with_spin_orbit_eV": 0.0, "states_at_fermi_level_with_spin_orbit_per_eV_per_atom": 1.03, "dimensions_of_bonding": 3, "is_polar": false, "nearest_neighbours_Å": {"Zr–Fe": 2.63, "Sc–Te": 3.03}, "neighbours": {"Sc": "4 Te at 3.03 Å, 1 Fe at 3.09 Å and 6 Zr (4 at 3.27 and 2 at 3.41 Å)", "Zr": "2 Fe at 2.63 Å (91° apart), 2 Te at 3.04 Å, 4 Zr (2 at 3.20 and 2 at 3.73 Å) and 6 Sc (4 at 3.27 and 2 at 3.41 Å)", "Fe": "6 Zr at 2.63 Å and 3 Sc at 3.09 Å", "Te": "6 Sc at 3.03 Å and 3 Zr at 3.04 Å"}, "shortest_distances_of_other_pairs_Å": {"Sc–Sc": 3.73, "Fe–Fe": 3.73}, "lowest_mixture_of_other_formulas": [{"formula": "ScZr8", "space_group": "P6/mmm", "share_of_atoms": 0.328, "formation_energy_eV_per_atom": -0.02, "structure_is_by_analogy": true}, {"formula": "ScTe", "space_group": "P6_3/mmc", "share_of_atoms": 0.323, "formation_energy_eV_per_atom": -1.342, "structure_is_from": "the Materials Project"}, {"formula": "Sc2Te", "space_group": "Pnma", "share_of_atoms": 0.182, "formation_energy_eV_per_atom": -0.924, "structure_is_from": "the Materials Project"}, {"formula": "ScZr3Fe8", "space_group": "R3m", "share_of_atoms": 0.167, "formation_energy_eV_per_atom": -0.206, "structure_is_from": "Alexandria"}], "energy_above_that_mixture_meV_per_atom": 35}, "notes_on_the_results": {"notes": ["Through its 4 Te, Sc shares edges with 6 Sc, and corners with 8 Sc (Sc–Te–Sc 134°). That count leaves out Zr and Fe.", "The formation energy is relative to hcp Sc (ferromagnetic in r²SCAN, unlike the real metal; the moments lower that metal by about 40 meV per Sc atom), ω-Zr (lower in r²SCAN than its usual form), ferromagnetic bcc Fe and trigonal Te.", "In its magnetic order, a distortion shifts atoms by up to 0.04 Å, which is averaged out in the structure that is given."]}, "run_times": {"relaxation_and_ground_state": ["The learned potential PET-OMat, first guess at the structure, which DFT may not use (9 atoms): 11 s on 4 vCPUs (AMD EPYC).", "r²SCAN single point, 11 runs (9 atoms): from 18 s (275 k-points, light settings) to 65 s (637 k-points, spin-polarised) on 4 vCPUs (AMD EPYC), summing to 7.2 min.", "r²SCAN single point, 13 runs (spin-polarised): from 22 s (18 atoms, 150 k-points, light settings) to 4.3 min (36 atoms, 144 k-points, light settings) on 16 vCPUs (AMD EPYC), summing to 18 min.", "r²SCAN relaxation, 3 runs (spin-polarised): from 36 s (9 atoms, 250 k-points, 12 steps) to 3.0 min (36 atoms, 75 k-points, 7 steps) on 16 vCPUs (AMD EPYC), summing to 4.6 min.", "r²SCAN single point with band energies (36 atoms, 192 k-points, bands at 56 k-points, spin-polarised): 5.7 min on 16 vCPUs (AMD EPYC).", "r²SCAN single point with density of states (36 atoms, 32 k-points, 256-point k-mesh for the density of states, spin-polarised): 86 s on 16 vCPUs (AMD EPYC).", "r²SCAN+SOC single point with density of states (36 atoms, 32 k-points, 256-point k-mesh for the density of states): 44 min on 16 vCPUs (AMD EPYC).", "Together these used 20 vCPU-hours."]}}